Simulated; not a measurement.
{"material": "amorphous La₀.₆Si₀.₄O₁.₀₃N₀.₄₄ on GaN", "family": "amorphous insulators on GaN and silicon carbide", "design": {"channel": "GaN", "host": "La", "guest": "Si", "share": 0.4, "nitrogen": 0.3}, "what": "one periodic stack of amorphous La₀.₆Si₀.₄O₁.₀₃N₀.₄₄ and GaN(0001), with two interfaces", "formula": "Ga120La27H18N143O51Si18", "method": "Quenched from the melt with the learned potential PET-MAD, and partly relaxed in r²SCAN with the channel's inner planes held. The barriers use this stack's line-up, HSE06 edges for the channel, and dielectric-dependent PBE0 edges for the vibrating glass. The channel is two mirrored halves, whose backs are capped with hydrogen and face each other across a gap.", "check_against_measurements": {"summary": "Barriers for holes were compared with 18 photoemission values from three groups, mostly of simple oxides on GaN. A change of insulator within one group's values was 0.63 eV off, against 1.03 eV for predicting no change, but among the metal oxides alone it was hardly better than predicting no change. Barriers for electrons failed the same check (1.6 eV off, no better than no change), and oxynitrides, the interface's own dipole and the other properties are unchecked.", "properties": {"barrier for holes": {"bar": "missed, with an error in a change of 0.63 eV, where 0.5 was allowed and predicting no change gives 1.03", "least_change_taken_as_resolved": "0.65 eV"}}, "failed": {"barrier for electrons": "an error in a change of 1.63 eV, against a bar of 0.50 and 1.60 for predicting no change"}}, "known_limit": "Against 12 measured cases on GaN and SiC, ten of this method's conduction edges were within about 0.8 eV, as often high as low. MgO's was about 3 eV too low, and that of an oxide of Al and Ti 1.5 eV too high. So a change in the barrier for electrons between insulators was no better than predicting none.", "caveats": ["By our own rule, a cell is partly crystallised if its cations' strongest Bragg peak is over half a perfect crystal's. Glassy ones have 0.15 to 0.4 of it, and some lie between.", "The hybrid's gaps of these glasses can miss those of real films by about 2 eV either way. Silica's is 9.9 eV against a measured 8.9 (Afanas'ev and Stesmans, 2000), and MgO's barriers on GaN are 2.3 eV for holes and 0.1 for electrons, against a measured 1.2 and 2.8 (Supardan and colleagues, 2019)."], "against_photoemission": "This very pair wasn't compared. In the check's La₂O₃ on GaN, the barrier for holes is 0.97 eV below one group's measured value. Nitrogen moves the valence edge, and this design may miss by another amount.", "quench_ps": 13.8, "partly_crystallised": false, "strongest_bragg_peak_of_the_cations": 0.188, "barriers_ev": {"electrons": 1.996, "holes": -0.738}, "r2scan_gap_at_one_k_point_ev": 0.614, "largest_force_left_ev_angstrom": 0.08, "structure_from_learned_potential": {"lattice_angstrom": [[9.567, 5.524, 0.0], [-9.567, 5.524, 0.0], [0.0, 0.0, 47.702]], "sites_fractional": [["Ga", 0.9884, 0.4919, 0.5909], ["Ga", 0.1597, 0.8355, 0.5871], ["Ga", 0.9947, 0.9946, 0.5886], ["Ga", 0.1715, 0.3353, 0.5915], ["Ga", 0.3439, 0.6662, 0.588], ["Ga", 0.3283, 0.1632, 0.5751], ["Ga", 0.5074, 0.4851, 0.5883], ["Ga", 0.663, 0.832, 0.5868], ["Ga", 0.496, 0.0038, 0.5906], ["Ga", 0.6496, 0.3394, 0.5906], ["Ga", 0.8306, 0.6668, 0.5851], ["Ga", 0.8326, 0.1662, 0.5888], ["N", 0.1655, 0.663, 0.5778], ["N", 0.3289, 0.9948, 0.5725], ["N", 0.1594, 0.1642, 0.5753], ["N", 0.3397, 0.4959, 0.5759], ["N", 0.5002, 0.8391, 0.5747], ["N", 0.4947, 0.326, 0.5694], ["N", 0.6608, 0.6639, 0.5744], ["N", 0.8311, 0.9995, 0.5743], ["N", 0.6665, 0.1743, 0.5776], ["N", 0.8264, 0.4951, 0.5752], ["N", 0.9957, 0.8336, 0.5725], ["N", 0.0026, 0.3331, 0.5768], ["Ga", 0.1662, 0.6653, 0.5349], ["Ga", 0.3335, 0.9959, 0.5318], ["Ga", 0.1616, 0.1666, 0.5327], ["Ga", 0.3344, 0.499, 0.5345], ["Ga", 0.5001, 0.8344, 0.5338], ["Ga", 0.5029, 0.3357, 0.5302], ["Ga", 0.6656, 0.6666, 0.5334], ["Ga", 0.8329, 1.0, 0.5336], ["Ga", 0.6665, 0.1682, 0.5352], ["Ga", 0.8327, 0.4985, 0.534], ["Ga", 0.9998, 0.8339, 0.5326], ["Ga", 0.0003, 0.3337, 0.5348], ["N", 0.0, 0.5, 0.5203], ["N", 0.1667, 0.8333, 0.5203], ["N", 0.0, 0.0, 0.5203], ["N", 0.1667, 0.3333, 0.5203], ["N", 0.3333, 0.6667, 0.5203], ["N", 0.3333, 0.1667, 0.5203], ["N", 0.5, 0.5, 0.5203], ["N", 0.6667, 0.8333, 0.5203], ["N", 0.5, 0.0, 0.5203], ["N", 0.6667, 0.3333, 0.5203], ["N", 0.8333, 0.6667, 0.5203], ["N", 0.8333, 0.1667, 0.5203], ["Ga", 0.0, 0.5, 0.4793], ["Ga", 0.1667, 0.8333, 0.4793], ["Ga", 0.0, 0.0, 0.4793], ["Ga", 0.1667, 0.3333, 0.4793], ["Ga", 0.3333, 0.6667, 0.4793], ["Ga", 0.3333, 0.1667, 0.4793], ["Ga", 0.5, 0.5, 0.4793], ["Ga", 0.6667, 0.8333, 0.4793], ["Ga", 0.5, 0.0, 0.4793], ["Ga", 0.6667, 0.3333, 0.4793], ["Ga", 0.8333, 0.6667, 0.4793], ["Ga", 0.8333, 0.1667, 0.4793], ["N", 0.1667, 0.6667, 0.4659], ["N", 0.3333, 1.0, 0.4659], ["N", 0.1667, 0.1667, 0.4659], ["N", 0.3333, 0.5, 0.4659], ["N", 0.5, 0.8333, 0.4659], ["N", 0.5, 0.3333, 0.4659], ["N", 0.6667, 0.6667, 0.4659], ["N", 0.8333, 1.0, 0.4659], ["N", 0.6667, 0.1667, 0.4659], ["N", 0.8333, 0.5, 0.4659], ["N", 0.0, 0.8333, 0.4659], ["N", 1.0, 0.3333, 0.4659], ["Ga", 0.1667, 0.6667, 0.4248], ["Ga", 0.3333, 1.0, 0.4248], ["Ga", 0.1667, 0.1667, 0.4248], ["Ga", 0.3333, 0.5, 0.4248], ["Ga", 0.5, 0.8333, 0.4248], ["Ga", 0.5, 0.3333, 0.4248], ["Ga", 0.6667, 0.6667, 0.4248], ["Ga", 0.8333, 1.0, 0.4248], ["Ga", 0.6667, 0.1667, 0.4248], ["Ga", 0.8333, 0.5, 0.4248], ["Ga", 0.0, 0.8333, 0.4248], ["Ga", 1.0, 0.3333, 0.4248], ["N", 0.0, 0.5, 0.4114], ["N", 0.1667, 0.8333, 0.4114], ["N", 0.0, 0.0, 0.4114], ["N", 0.1667, 0.3333, 0.4114], ["N", 0.3333, 0.6667, 0.4114], ["N", 0.3333, 0.1667, 0.4114], ["N", 0.5, 0.5, 0.4114], ["N", 0.6667, 0.8333, 0.4114], ["N", 0.5, 0.0, 0.4114], ["N", 0.6667, 0.3333, 0.4114], ["N", 0.8333, 0.6667, 0.4114], ["N", 0.8333, 0.1667, 0.4114], ["Ga", 0.0, 0.5, 0.3704], ["Ga", 0.1667, 0.8333, 0.3704], ["Ga", 0.0, 0.0, 0.3704], ["Ga", 0.1667, 0.3333, 0.3704], ["Ga", 0.3333, 0.6667, 0.3704], ["Ga", 0.3333, 0.1667, 0.3704], ["Ga", 0.5, 0.5, 0.3704], ["Ga", 0.6667, 0.8333, 0.3704], ["Ga", 0.5, 0.0, 0.3704], ["Ga", 0.6667, 0.3333, 0.3704], ["Ga", 0.8333, 0.6667, 0.3704], ["Ga", 0.8333, 0.1667, 0.3704], ["N", 0.1667, 0.6667, 0.357], ["N", 0.3333, 1.0, 0.357], ["N", 0.1667, 0.1667, 0.357], ["N", 0.3333, 0.5, 0.357], ["N", 0.5, 0.8333, 0.357], ["N", 0.5, 0.3333, 0.357], ["N", 0.6667, 0.6667, 0.357], ["N", 0.8333, 1.0, 0.357], ["N", 0.6667, 0.1667, 0.357], ["N", 0.8333, 0.5, 0.357], ["N", 0.0, 0.8333, 0.357], ["N", 1.0, 0.3333, 0.357], ["H", 0.3333, 1.0, 0.3356], ["H", 0.1667, 0.1667, 0.3356], ["H", 0.3333, 0.5, 0.3356], ["H", 0.5, 0.8333, 0.3356], ["H", 0.6667, 0.6667, 0.3356], ["H", 0.6667, 0.1667, 0.3356], ["H", 0.8333, 0.5, 0.3356], ["H", 0.0, 0.8333, 0.3356], ["H", 1.0, 0.3333, 0.3356], ["Ga", 0.0037, 0.5028, 0.0002], ["Ga", 0.1705, 0.833, 0.9994], ["Ga", 0.9994, 0.9999, 0.9995], ["Ga", 0.1679, 0.331, 0.0076], ["Ga", 0.3337, 0.6687, 0.0052], ["Ga", 0.3419, 0.1724, 0.9953], ["Ga", 0.5032, 0.5049, 0.0025], ["Ga", 0.6639, 0.8314, 0.0022], ["Ga", 0.5026, 0.003, 0.001], ["Ga", 0.6777, 0.334, 0.0004], ["Ga", 0.8302, 0.66, 0.9966], ["Ga", 0.8308, 0.1606, 0.0018], ["N", 0.1665, 0.6672, 0.015], ["N", 0.334, 0.0044, 0.0119], ["N", 0.1724, 0.1656, 0.0124], ["N", 0.3329, 0.4991, 0.0155], ["N", 0.4991, 0.8365, 0.0153], ["N", 0.5062, 0.336, 0.0117], ["N", 0.6706, 0.6681, 0.0142], ["N", 0.8333, 0.9969, 0.0141], ["N", 0.6696, 0.1655, 0.0151], ["N", 0.8389, 0.501, 0.0145], ["N", 0.0006, 0.8321, 0.0108], ["N", 0.9996, 0.331, 0.0126], ["Ga", 0.1655, 0.667, 0.0554], ["Ga", 0.3333, 0.0008, 0.0537], ["Ga", 0.168, 0.164, 0.0547], ["Ga", 0.3348, 0.5009, 0.0566], ["Ga", 0.5009, 0.8351, 0.0557], ["Ga", 0.5008, 0.3326, 0.0538], ["Ga", 0.6687, 0.6671, 0.0548], ["Ga", 0.8334, 0.9994, 0.055], ["Ga", 0.6667, 0.1668, 0.0553], ["Ga", 0.8336, 0.5007, 0.0545], ["Ga", 0.9992, 0.8318, 0.0532], ["Ga", 0.9981, 0.3336, 0.0553], ["N", 0.0, 0.5, 0.0679], ["N", 0.1667, 0.8333, 0.0679], ["N", 0.0, 0.0, 0.0679], ["N", 0.1667, 0.3333, 0.0679], ["N", 0.3333, 0.6667, 0.0679], ["N", 0.3333, 0.1667, 0.0679], ["N", 0.5, 0.5, 0.0679], ["N", 0.6667, 0.8333, 0.0679], ["N", 0.5, 0.0, 0.0679], ["N", 0.6667, 0.3333, 0.0679], ["N", 0.8333, 0.6667, 0.0679], ["N", 0.8333, 0.1667, 0.0679], ["Ga", 0.0, 0.5, 0.1089], ["Ga", 0.1667, 0.8333, 0.1089], ["Ga", 0.0, 0.0, 0.1089], ["Ga", 0.1667, 0.3333, 0.1089], ["Ga", 0.3333, 0.6667, 0.1089], ["Ga", 0.3333, 0.1667, 0.1089], ["Ga", 0.5, 0.5, 0.1089], ["Ga", 0.6667, 0.8333, 0.1089], ["Ga", 0.5, 0.0, 0.1089], ["Ga", 0.6667, 0.3333, 0.1089], ["Ga", 0.8333, 0.6667, 0.1089], ["Ga", 0.8333, 0.1667, 0.1089], ["N", 0.1667, 0.6667, 0.1223], ["N", 0.3333, 1.0, 0.1223], ["N", 0.1667, 0.1667, 0.1223], ["N", 0.3333, 0.5, 0.1223], ["N", 0.5, 0.8333, 0.1223], ["N", 0.5, 0.3333, 0.1223], ["N", 0.6667, 0.6667, 0.1223], ["N", 0.8333, 1.0, 0.1223], ["N", 0.6667, 0.1667, 0.1223], ["N", 0.8333, 0.5, 0.1223], ["N", 0.0, 0.8333, 0.1223], ["N", 1.0, 0.3333, 0.1223], ["Ga", 0.1667, 0.6667, 0.1633], ["Ga", 0.3333, 1.0, 0.1633], ["Ga", 0.1667, 0.1667, 0.1633], ["Ga", 0.3333, 0.5, 0.1633], ["Ga", 0.5, 0.8333, 0.1633], ["Ga", 0.5, 0.3333, 0.1633], ["Ga", 0.6667, 0.6667, 0.1633], ["Ga", 0.8333, 1.0, 0.1633], ["Ga", 0.6667, 0.1667, 0.1633], ["Ga", 0.8333, 0.5, 0.1633], ["Ga", 0.0, 0.8333, 0.1633], ["Ga", 1.0, 0.3333, 0.1633], ["N", 0.0, 0.5, 0.1768], ["N", 0.1667, 0.8333, 0.1768], ["N", 0.0, 0.0, 0.1768], ["N", 0.1667, 0.3333, 0.1768], ["N", 0.3333, 0.6667, 0.1768], ["N", 0.3333, 0.1667, 0.1768], ["N", 0.5, 0.5, 0.1768], ["N", 0.6667, 0.8333, 0.1768], ["N", 0.5, 0.0, 0.1768], ["N", 0.6667, 0.3333, 0.1768], ["N", 0.8333, 0.6667, 0.1768], ["N", 0.8333, 0.1667, 0.1768], ["Ga", 0.0, 0.5, 0.2178], ["Ga", 0.1667, 0.8333, 0.2178], ["Ga", 0.0, 0.0, 0.2178], ["Ga", 0.1667, 0.3333, 0.2178], ["Ga", 0.3333, 0.6667, 0.2178], ["Ga", 0.3333, 0.1667, 0.2178], ["Ga", 0.5, 0.5, 0.2178], ["Ga", 0.6667, 0.8333, 0.2178], ["Ga", 0.5, 0.0, 0.2178], ["Ga", 0.6667, 0.3333, 0.2178], ["Ga", 0.8333, 0.6667, 0.2178], ["Ga", 0.8333, 0.1667, 0.2178], ["N", 0.1667, 0.6667, 0.2312], ["N", 0.3333, 1.0, 0.2312], ["N", 0.1667, 0.1667, 0.2312], ["N", 0.3333, 0.5, 0.2312], ["N", 0.5, 0.8333, 0.2312], ["N", 0.5, 0.3333, 0.2312], ["N", 0.6667, 0.6667, 0.2312], ["N", 0.8333, 1.0, 0.2312], ["N", 0.6667, 0.1667, 0.2312], ["N", 0.8333, 0.5, 0.2312], ["N", 0.0, 0.8333, 0.2312], ["N", 1.0, 0.3333, 0.2312], ["H", 0.3333, 1.0, 0.2526], ["H", 0.1667, 0.1667, 0.2526], ["H", 0.3333, 0.5, 0.2526], ["H", 0.5, 0.8333, 0.2526], ["H", 0.6667, 0.6667, 0.2526], ["H", 0.6667, 0.1667, 0.2526], ["H", 0.8333, 0.5, 0.2526], ["H", 0.0, 0.8333, 0.2526], ["H", 1.0, 0.3333, 0.2526], ["O", 0.81, 0.9284, 0.8613], ["La", 0.674, 0.8282, 0.8138], ["N", 0.4986, 0.8842, 0.7273], ["La", 0.22, 0.0385, 0.8379], ["N", 0.0593, 0.1192, 0.7072], ["O", 0.9602, 0.6206, 0.8118], ["O", 0.9296, 0.2204, 0.8601], ["N", 0.7103, 0.9767, 0.77], ["O", 0.8503, 0.1349, 0.6274], ["O", 0.4769, 0.1405, 0.8331], ["N", 0.9718, 0.9715, 0.6299], ["N", 0.217, 0.66, 0.9153], ["O", 0.9494, 0.0771, 0.8188], ["O", 0.2109, 0.814, 0.9615], ["La", 0.6221, 0.9223, 0.8895], ["O", 0.3656, 0.1995, 0.9569], ["O", 0.3138, 0.8653, 0.8272], ["La", 0.3182, 0.1063, 0.6382], ["N", 0.1408, 0.8602, 0.6259], ["La", 0.4579, 0.1079, 0.7225], ["O", 0.4232, 0.9842, 0.8767], ["O", 0.4797, 0.5949, 0.8227], ["O", 0.5959, 0.4541, 0.7633], ["O", 0.8039, 0.1257, 0.9612], ["O", 0.327, 0.6561, 0.9652], ["Si", 0.9697, 0.7736, 0.8143], ["La", 0.288, 0.6203, 0.8301], ["O", 0.0215, 0.188, 0.7679], ["N", 0.9491, 0.7523, 0.672], ["Si", 0.9716, 0.3495, 0.8361], ["O", 0.2876, 0.3506, 0.6866], ["O", 0.6265, 0.5513, 0.683], ["La", 0.8341, 0.5726, 0.7627], ["Si", 0.3954, 0.7414, 0.7059], ["O", 0.2092, 0.1886, 0.8023], ["N", 0.602, 0.9772, 0.8365], ["Si", 0.9079, 0.0832, 0.9413], ["O", 0.4535, 0.7644, 0.7807], ["N", 0.0967, 0.3643, 0.8131], ["La", 0.4415, 0.5183, 0.6518], ["O", 0.5028, 0.7098, 0.686], ["O", 0.9253, 0.7876, 0.7353], ["O", 0.9702, 0.4847, 0.6301], ["O", 0.3225, 0.4467, 0.7682], ["Si", 0.8287, 0.3529, 0.7153], ["O", 0.3741, 0.6709, 0.6267], ["Si", 0.4579, 0.984, 0.8432], ["La", 0.4558, 0.4912, 0.7288], ["La", 0.0131, 0.4194, 0.9023], ["O", 0.2296, 0.9306, 0.7369], ["N", 0.5663, 0.4149, 0.6221], ["La", 0.1181, 0.4445, 0.7536], ["O", 0.2477, 0.4509, 0.894], ["O", 0.8463, 0.6859, 0.6233], ["O", 0.8307, 0.7493, 0.7987], ["O", 0.8282, 0.9644, 0.9181], ["O", 0.5329, 0.0424, 0.9629], ["O", 0.0069, 0.8289, 0.8461], ["La", 0.7719, 0.4966, 0.6573], ["Si", 0.6791, 0.1623, 0.9473], ["Si", 0.9808, 0.8208, 0.6393], ["N", 0.7232, 0.3255, 0.9617], ["Si", 0.8568, 0.495, 0.9494], ["La", 0.2933, 0.8474, 0.7755], ["N", 0.0344, 0.5046, 0.8543], ["Si", 0.2363, 0.1919, 0.7013], ["Si", 0.8868, 0.5092, 0.8397], ["N", 0.7985, 0.6049, 0.959], ["N", 0.3065, 0.1082, 0.6835], ["O", 0.3183, 0.2261, 0.7322], ["O", 0.9772, 0.3608, 0.7041], ["N", 0.3079, 0.79, 0.6836], ["La", 0.9384, 0.8398, 0.8931], ["La", 0.0884, 0.7385, 0.7099], ["N", 0.0883, 0.0956, 0.8693], ["Si", 0.4843, 0.674, 0.9517], ["La", 0.3589, 0.0011, 0.9237], ["La", 0.7762, 0.7795, 0.6991], ["O", 0.459, 0.0823, 0.7707], ["N", 0.4647, 0.0188, 0.6284], ["La", 0.6691, 0.1571, 0.7934], ["O", 0.6786, 0.856, 0.6265], ["N", 0.0242, 0.5288, 0.9599], ["La", 0.0956, 0.0183, 0.7538], ["O", 0.2983, 0.5952, 0.7226], ["O", 0.8469, 0.5075, 0.7105], ["Si", 0.9467, 0.081, 0.8541], ["N", 0.8157, 0.301, 0.7495], ["O", 0.7013, 0.2305, 0.6962], ["N", 0.4885, 0.6787, 0.9173], ["N", 0.8202, 0.3408, 0.8249], ["La", 0.8358, 0.1045, 0.7315], ["O", 0.8028, 0.9902, 0.672], ["O", 0.9941, 0.0399, 0.9625], ["Si", 0.336, 0.6209, 0.8997], ["La", 0.548, 0.9357, 0.6603], ["Si", 0.5692, 0.8369, 0.7547], ["La", 0.2147, 0.2201, 0.9087], ["La", 0.447, 0.4061, 0.7997], ["O", 0.2035, 0.3385, 0.6298], ["La", 0.0403, 0.2567, 0.6677], ["O", 0.4727, 0.5282, 0.9644], ["O", 0.6184, 0.7281, 0.7422], ["O", 0.8349, 0.4699, 0.9157], ["Si", 0.0734, 0.2117, 0.8006], ["Si", 0.8282, 0.9829, 0.6382], ["O", 0.105, 0.8887, 0.796], ["La", 0.5679, 0.4162, 0.9369], ["O", 0.0867, 0.6345, 0.7559], ["O", 0.4496, 0.2697, 0.8997], ["N", 0.6568, 0.1388, 0.913], ["O", 0.1514, 0.9718, 0.9108], ["La", 0.1865, 0.6874, 0.6425], ["N", 0.7653, 0.5187, 0.8583], ["O", 0.0185, 0.2315, 0.9272], ["La", 0.6406, 0.2875, 0.8723], ["O", 0.3924, 0.7086, 0.8705], ["O", 0.6145, 0.8078, 0.9653], ["Si", 0.1873, 0.6638, 0.9492]]}, "structure_after_r2scan": {"lattice_angstrom": [[9.567, 5.524, 0.0], [-9.567, 5.524, 0.0], [0.0, 0.0, 47.702]], "sites_fractional": [["Ga", 0.9921, 0.4955, 0.5917], ["Ga", 0.1597, 0.8379, 0.587], ["Ga", 0.9926, 0.9937, 0.5889], ["Ga", 0.1728, 0.3335, 0.5919], ["Ga", 0.3402, 0.6631, 0.5876], ["Ga", 0.3283, 0.162, 0.5761], ["Ga", 0.5074, 0.4855, 0.5884], ["Ga", 0.6615, 0.8326, 0.5874], ["Ga", 0.4967, 0.0047, 0.5908], ["Ga", 0.6495, 0.3394, 0.5909], ["Ga", 0.8303, 0.6665, 0.5855], ["Ga", 0.8328, 0.1674, 0.5887], ["N", 0.1656, 0.6651, 0.5771], ["N", 0.3299, 0.9951, 0.5723], ["N", 0.1588, 0.1624, 0.575], ["N", 0.3389, 0.494, 0.5755], ["N", 0.4986, 0.8378, 0.5748], ["N", 0.4942, 0.3253, 0.5696], ["N", 0.6612, 0.6651, 0.5745], ["N", 0.8301, 0.9998, 0.5743], ["N", 0.6674, 0.1747, 0.5771], ["N", 0.8277, 0.4958, 0.5754], ["N", 0.9943, 0.8337, 0.5723], ["N", 0.0042, 0.3344, 0.5771], ["Ga", 0.1659, 0.6655, 0.5352], ["Ga", 0.3336, 0.9963, 0.5321], ["Ga", 0.1616, 0.1665, 0.5332], ["Ga", 0.3342, 0.4985, 0.5346], ["Ga", 0.5, 0.8345, 0.5342], ["Ga", 0.5025, 0.3352, 0.5306], ["Ga", 0.6657, 0.6669, 0.5338], ["Ga", 0.8327, 1.0, 0.5339], ["Ga", 0.6667, 0.1685, 0.5354], ["Ga", 0.8329, 0.4984, 0.5345], ["Ga", 0.9994, 0.8338, 0.5328], ["Ga", 0.0007, 0.3341, 0.5353], ["N", 0.0, 0.5, 0.5203], ["N", 0.1667, 0.8333, 0.5203], ["N", 0.0, 0.0, 0.5203], ["N", 0.1667, 0.3333, 0.5203], ["N", 0.3333, 0.6667, 0.5203], ["N", 0.3333, 0.1667, 0.5203], ["N", 0.5, 0.5, 0.5203], ["N", 0.6667, 0.8333, 0.5203], ["N", 0.5, 0.0, 0.5203], ["N", 0.6667, 0.3333, 0.5203], ["N", 0.8333, 0.6667, 0.5203], ["N", 0.8333, 0.1667, 0.5203], ["Ga", 0.0, 0.5, 0.4793], ["Ga", 0.1667, 0.8333, 0.4793], ["Ga", 0.0, 0.0, 0.4793], ["Ga", 0.1667, 0.3333, 0.4793], ["Ga", 0.3333, 0.6667, 0.4793], ["Ga", 0.3333, 0.1667, 0.4793], ["Ga", 0.5, 0.5, 0.4793], ["Ga", 0.6667, 0.8333, 0.4793], ["Ga", 0.5, 0.0, 0.4793], ["Ga", 0.6667, 0.3333, 0.4793], ["Ga", 0.8333, 0.6667, 0.4793], ["Ga", 0.8333, 0.1667, 0.4793], ["N", 0.1667, 0.6667, 0.4659], ["N", 0.3333, 1.0, 0.4659], ["N", 0.1667, 0.1667, 0.4659], ["N", 0.3333, 0.5, 0.4659], ["N", 0.5, 0.8333, 0.4659], ["N", 0.5, 0.3333, 0.4659], ["N", 0.6667, 0.6667, 0.4659], ["N", 0.8333, 1.0, 0.4659], ["N", 0.6667, 0.1667, 0.4659], ["N", 0.8333, 0.5, 0.4659], ["N", 0.0, 0.8333, 0.4659], ["N", 1.0, 0.3333, 0.4659], ["Ga", 0.1667, 0.6667, 0.4248], ["Ga", 0.3333, 1.0, 0.4248], ["Ga", 0.1667, 0.1667, 0.4248], ["Ga", 0.3333, 0.5, 0.4248], ["Ga", 0.5, 0.8333, 0.4248], ["Ga", 0.5, 0.3333, 0.4248], ["Ga", 0.6667, 0.6667, 0.4248], ["Ga", 0.8333, 1.0, 0.4248], ["Ga", 0.6667, 0.1667, 0.4248], ["Ga", 0.8333, 0.5, 0.4248], ["Ga", 0.0, 0.8333, 0.4248], ["Ga", 1.0, 0.3333, 0.4248], ["N", 0.0, 0.5, 0.4114], ["N", 0.1667, 0.8333, 0.4114], ["N", 0.0, 0.0, 0.4114], ["N", 0.1667, 0.3333, 0.4114], ["N", 0.3333, 0.6667, 0.4114], ["N", 0.3333, 0.1667, 0.4114], ["N", 0.5, 0.5, 0.4114], ["N", 0.6667, 0.8333, 0.4114], ["N", 0.5, 0.0, 0.4114], ["N", 0.6667, 0.3333, 0.4114], ["N", 0.8333, 0.6667, 0.4114], ["N", 0.8333, 0.1667, 0.4114], ["Ga", 0.0, 0.5, 0.3704], ["Ga", 0.1667, 0.8333, 0.3704], ["Ga", 0.0, 0.0, 0.3704], ["Ga", 0.1667, 0.3333, 0.3704], ["Ga", 0.3333, 0.6667, 0.3704], ["Ga", 0.3333, 0.1667, 0.3704], ["Ga", 0.5, 0.5, 0.3704], ["Ga", 0.6667, 0.8333, 0.3704], ["Ga", 0.5, 0.0, 0.3704], ["Ga", 0.6667, 0.3333, 0.3704], ["Ga", 0.8333, 0.6667, 0.3704], ["Ga", 0.8333, 0.1667, 0.3704], ["N", 0.1667, 0.6667, 0.357], ["N", 0.3333, 1.0, 0.357], ["N", 0.1667, 0.1667, 0.357], ["N", 0.3333, 0.5, 0.357], ["N", 0.5, 0.8333, 0.357], ["N", 0.5, 0.3333, 0.357], ["N", 0.6667, 0.6667, 0.357], ["N", 0.8333, 1.0, 0.357], ["N", 0.6667, 0.1667, 0.357], ["N", 0.8333, 0.5, 0.357], ["N", 0.0, 0.8333, 0.357], ["N", 1.0, 0.3333, 0.357], ["H", 0.3333, 1.0, 0.3356], ["H", 0.1667, 0.1667, 0.3356], ["H", 0.3333, 0.5, 0.3356], ["H", 0.5, 0.8333, 0.3356], ["H", 0.6667, 0.6667, 0.3356], ["H", 0.6667, 0.1667, 0.3356], ["H", 0.8333, 0.5, 0.3356], ["H", 0.0, 0.8333, 0.3356], ["H", 1.0, 0.3333, 0.3356], ["Ga", 0.0048, 0.5046, 1.0], ["Ga", 0.1722, 0.8344, 0.9989], ["Ga", 0.0008, 0.0025, 0.9991], ["Ga", 0.1692, 0.3323, 0.0065], ["Ga", 0.3346, 0.6697, 0.0047], ["Ga", 0.3441, 0.175, 0.9952], ["Ga", 0.5043, 0.5048, 0.0022], ["Ga", 0.6637, 0.8317, 0.0014], ["Ga", 0.504, 0.0051, 0.0003], ["Ga", 0.679, 0.336, 1.0], ["Ga", 0.8304, 0.6615, 0.9966], ["Ga", 0.8317, 0.1618, 0.0013], ["N", 0.1682, 0.6689, 0.015], ["N", 0.3356, 0.0056, 0.012], ["N", 0.1739, 0.1673, 0.0127], ["N", 0.3339, 0.5004, 0.0154], ["N", 0.4997, 0.8381, 0.015], ["N", 0.5079, 0.3375, 0.0123], ["N", 0.6708, 0.6694, 0.0143], ["N", 0.8329, 0.9974, 0.0139], ["N", 0.6708, 0.1669, 0.0149], ["N", 0.8404, 0.5025, 0.0147], ["N", 0.0024, 0.8344, 0.0107], ["N", 0.0006, 0.332, 0.0126], ["Ga", 0.1657, 0.6672, 0.0552], ["Ga", 0.3335, 0.001, 0.0533], ["Ga", 0.1683, 0.1645, 0.0544], ["Ga", 0.3346, 0.5008, 0.0561], ["Ga", 0.5009, 0.8355, 0.0552], ["Ga", 0.5011, 0.3328, 0.0536], ["Ga", 0.6687, 0.6674, 0.0545], ["Ga", 0.8331, 0.9992, 0.0546], ["Ga", 0.6667, 0.1669, 0.0549], ["Ga", 0.8336, 0.5007, 0.0544], ["Ga", 0.9995, 0.8321, 0.0528], ["Ga", 0.9983, 0.3336, 0.0548], ["N", 0.0, 0.5, 0.0679], ["N", 0.1667, 0.8333, 0.0679], ["N", 0.0, 0.0, 0.0679], ["N", 0.1667, 0.3333, 0.0679], ["N", 0.3333, 0.6667, 0.0679], ["N", 0.3333, 0.1667, 0.0679], ["N", 0.5, 0.5, 0.0679], ["N", 0.6667, 0.8333, 0.0679], ["N", 0.5, 0.0, 0.0679], ["N", 0.6667, 0.3333, 0.0679], ["N", 0.8333, 0.6667, 0.0679], ["N", 0.8333, 0.1667, 0.0679], ["Ga", 0.0, 0.5, 0.1089], ["Ga", 0.1667, 0.8333, 0.1089], ["Ga", 0.0, 0.0, 0.1089], ["Ga", 0.1667, 0.3333, 0.1089], ["Ga", 0.3333, 0.6667, 0.1089], ["Ga", 0.3333, 0.1667, 0.1089], ["Ga", 0.5, 0.5, 0.1089], ["Ga", 0.6667, 0.8333, 0.1089], ["Ga", 0.5, 0.0, 0.1089], ["Ga", 0.6667, 0.3333, 0.1089], ["Ga", 0.8333, 0.6667, 0.1089], ["Ga", 0.8333, 0.1667, 0.1089], ["N", 0.1667, 0.6667, 0.1223], ["N", 0.3333, 1.0, 0.1223], ["N", 0.1667, 0.1667, 0.1223], ["N", 0.3333, 0.5, 0.1223], ["N", 0.5, 0.8333, 0.1223], ["N", 0.5, 0.3333, 0.1223], ["N", 0.6667, 0.6667, 0.1223], ["N", 0.8333, 1.0, 0.1223], ["N", 0.6667, 0.1667, 0.1223], ["N", 0.8333, 0.5, 0.1223], ["N", 0.0, 0.8333, 0.1223], ["N", 1.0, 0.3333, 0.1223], ["Ga", 0.1667, 0.6667, 0.1633], ["Ga", 0.3333, 1.0, 0.1633], ["Ga", 0.1667, 0.1667, 0.1633], ["Ga", 0.3333, 0.5, 0.1633], ["Ga", 0.5, 0.8333, 0.1633], ["Ga", 0.5, 0.3333, 0.1633], ["Ga", 0.6667, 0.6667, 0.1633], ["Ga", 0.8333, 1.0, 0.1633], ["Ga", 0.6667, 0.1667, 0.1633], ["Ga", 0.8333, 0.5, 0.1633], ["Ga", 0.0, 0.8333, 0.1633], ["Ga", 1.0, 0.3333, 0.1633], ["N", 0.0, 0.5, 0.1768], ["N", 0.1667, 0.8333, 0.1768], ["N", 0.0, 0.0, 0.1768], ["N", 0.1667, 0.3333, 0.1768], ["N", 0.3333, 0.6667, 0.1768], ["N", 0.3333, 0.1667, 0.1768], ["N", 0.5, 0.5, 0.1768], ["N", 0.6667, 0.8333, 0.1768], ["N", 0.5, 0.0, 0.1768], ["N", 0.6667, 0.3333, 0.1768], ["N", 0.8333, 0.6667, 0.1768], ["N", 0.8333, 0.1667, 0.1768], ["Ga", 0.0, 0.5, 0.2178], ["Ga", 0.1667, 0.8333, 0.2178], ["Ga", 0.0, 0.0, 0.2178], ["Ga", 0.1667, 0.3333, 0.2178], ["Ga", 0.3333, 0.6667, 0.2178], ["Ga", 0.3333, 0.1667, 0.2178], ["Ga", 0.5, 0.5, 0.2178], ["Ga", 0.6667, 0.8333, 0.2178], ["Ga", 0.5, 0.0, 0.2178], ["Ga", 0.6667, 0.3333, 0.2178], ["Ga", 0.8333, 0.6667, 0.2178], ["Ga", 0.8333, 0.1667, 0.2178], ["N", 0.1667, 0.6667, 0.2312], ["N", 0.3333, 1.0, 0.2312], ["N", 0.1667, 0.1667, 0.2312], ["N", 0.3333, 0.5, 0.2312], ["N", 0.5, 0.8333, 0.2312], ["N", 0.5, 0.3333, 0.2312], ["N", 0.6667, 0.6667, 0.2312], ["N", 0.8333, 1.0, 0.2312], ["N", 0.6667, 0.1667, 0.2312], ["N", 0.8333, 0.5, 0.2312], ["N", 0.0, 0.8333, 0.2312], ["N", 1.0, 0.3333, 0.2312], ["H", 0.3333, 1.0, 0.2526], ["H", 0.1667, 0.1667, 0.2526], ["H", 0.3333, 0.5, 0.2526], ["H", 0.5, 0.8333, 0.2526], ["H", 0.6667, 0.6667, 0.2526], ["H", 0.6667, 0.1667, 0.2526], ["H", 0.8333, 0.5, 0.2526], ["H", 0.0, 0.8333, 0.2526], ["H", 1.0, 0.3333, 0.2526], ["O", 0.8106, 0.9376, 0.8612], ["La", 0.6678, 0.8293, 0.8148], ["N", 0.5152, 0.9039, 0.7274], ["La", 0.2144, 0.0423, 0.8353], ["N", 0.073, 0.1161, 0.7038], ["O", 0.9525, 0.6245, 0.8114], ["O", 0.9258, 0.2263, 0.8587], ["N", 0.7079, 0.9793, 0.7727], ["O", 0.8449, 0.136, 0.6274], ["O", 0.4659, 0.1386, 0.8345], ["N", 0.9644, 0.9699, 0.6296], ["N", 0.218, 0.6594, 0.9151], ["O", 0.949, 0.0814, 0.8178], ["O", 0.2149, 0.8161, 0.9615], ["La", 0.6213, 0.9279, 0.8893], ["O", 0.3715, 0.2062, 0.9574], ["O", 0.3077, 0.8651, 0.8279], ["La", 0.3214, 0.1228, 0.639], ["N", 0.143, 0.8689, 0.6251], ["La", 0.4712, 0.1273, 0.7261], ["O", 0.4186, 0.9829, 0.8781], ["O", 0.4729, 0.5936, 0.8224], ["O", 0.5926, 0.4579, 0.7613], ["O", 0.8054, 0.1302, 0.9612], ["O", 0.3257, 0.6529, 0.965], ["Si", 0.9611, 0.7767, 0.8133], ["La", 0.2825, 0.6179, 0.8312], ["O", 0.0176, 0.1919, 0.7664], ["N", 0.9578, 0.7555, 0.6716], ["Si", 0.967, 0.3542, 0.8341], ["O", 0.2904, 0.3669, 0.6879], ["O", 0.6334, 0.5603, 0.6827], ["La", 0.8307, 0.5781, 0.7618], ["Si", 0.4075, 0.7643, 0.7052], ["O", 0.2064, 0.1938, 0.8001], ["N", 0.5992, 0.9845, 0.8381], ["Si", 0.9111, 0.091, 0.9411], ["O", 0.4493, 0.7674, 0.7803], ["N", 0.092, 0.3678, 0.8113], ["La", 0.4474, 0.5278, 0.6521], ["O", 0.505, 0.7172, 0.6865], ["O", 0.9293, 0.791, 0.7342], ["O", 0.9811, 0.4962, 0.6306], ["O", 0.3226, 0.457, 0.7665], ["Si", 0.8185, 0.3431, 0.7127], ["O", 0.3597, 0.653, 0.6257], ["Si", 0.45, 0.9825, 0.8444], ["La", 0.4613, 0.5095, 0.7277], ["La", 0.0089, 0.4246, 0.9004], ["O", 0.2358, 0.9359, 0.7359], ["N", 0.5684, 0.4174, 0.6218], ["La", 0.1217, 0.4506, 0.7522], ["O", 0.2435, 0.457, 0.8895], ["O", 0.8478, 0.6874, 0.6233], ["O", 0.8208, 0.7499, 0.798], ["O", 0.8297, 0.9675, 0.9189], ["O", 0.5353, 0.0469, 0.9625], ["O", 0.9982, 0.8338, 0.8451], ["La", 0.7729, 0.4948, 0.6577], ["Si", 0.6815, 0.1681, 0.9468], ["Si", 0.9822, 0.8237, 0.6389], ["N", 0.7254, 0.3302, 0.9617], ["Si", 0.8593, 0.5002, 0.9496], ["La", 0.2856, 0.8453, 0.7757], ["N", 0.0298, 0.5078, 0.8528], ["Si", 0.2518, 0.2074, 0.7009], ["Si", 0.8811, 0.5121, 0.8389], ["N", 0.7994, 0.6083, 0.9594], ["N", 0.3481, 0.1497, 0.6832], ["O", 0.3221, 0.2366, 0.7328], ["O", 0.9689, 0.343, 0.7066], ["N", 0.3281, 0.8231, 0.683], ["La", 0.9393, 0.8513, 0.8921], ["La", 0.0957, 0.7406, 0.7099], ["N", 0.0901, 0.1056, 0.8677], ["Si", 0.4814, 0.6682, 0.9513], ["La", 0.3586, 0.0131, 0.9236], ["La", 0.787, 0.7888, 0.6979], ["O", 0.4436, 0.0843, 0.7737], ["N", 0.4721, 0.0329, 0.6281], ["La", 0.6573, 0.154, 0.7942], ["O", 0.6715, 0.8575, 0.6267], ["N", 0.0258, 0.5327, 0.9602], ["La", 0.1025, 0.0271, 0.7517], ["O", 0.2948, 0.6227, 0.7223], ["O", 0.8539, 0.5048, 0.7093], ["Si", 0.9463, 0.089, 0.8529], ["N", 0.7615, 0.267, 0.7447], ["O", 0.7057, 0.2443, 0.6879], ["N", 0.4844, 0.6651, 0.917], ["N", 0.8159, 0.3462, 0.8228], ["La", 0.8236, 0.0947, 0.733], ["O", 0.804, 0.9958, 0.672], ["O", 0.9998, 0.055, 0.9632], ["Si", 0.3366, 0.6228, 0.8988], ["La", 0.5697, 0.9952, 0.6644], ["Si", 0.5702, 0.8441, 0.7555], ["La", 0.2154, 0.2315, 0.9062], ["La", 0.443, 0.4081, 0.7981], ["O", 0.2083, 0.3245, 0.6295], ["La", 0.042, 0.2506, 0.668], ["O", 0.4724, 0.5246, 0.9646], ["O", 0.6257, 0.7419, 0.742], ["O", 0.8375, 0.4788, 0.916], ["Si", 0.0696, 0.2154, 0.7991], ["Si", 0.8217, 0.9828, 0.6381], ["O", 0.0965, 0.8898, 0.7948], ["La", 0.573, 0.4241, 0.9344], ["O", 0.0761, 0.6308, 0.7565], ["O", 0.4469, 0.2678, 0.8998], ["N", 0.6649, 0.1478, 0.9126], ["O", 0.1498, 0.9827, 0.9114], ["La", 0.2006, 0.7068, 0.6436], ["N", 0.7606, 0.5151, 0.8591], ["O", 0.0189, 0.2382, 0.9263], ["La", 0.6379, 0.2839, 0.8707], ["O", 0.3984, 0.7193, 0.8709], ["O", 0.6105, 0.8037, 0.965], ["Si", 0.1887, 0.6651, 0.9488]]}, "definitions": "The barrier for holes is the channel's valence edge less the insulator's, and that for electrons is the insulator's conduction edge less the channel's. By our own rule, the glass's valence edge passes over one filled level for every 20 anions, which in oxides usually puts it 0.2 to 0.7 eV under the highest, and with nitrogen can put it further. Its conduction edge passes over up to as many empty levels that are spread over fewer than ten atoms.", "run_times": ["r²SCAN and HSE06 on the channel's crystal (4 atoms): 11 s on 16 vCPUs (Intel Xeon).", "melt, quench and vibrations of the glass with PET-MAD, 6 runs (99 atoms): 1,996 to 2,167 s each on 4 vCPUs (AMD EPYC).", "r²SCAN relaxation of the glass in the DFT code, 6 runs (99 atoms): 148 to 774 s each on 16 vCPUs (AMD EPYC, Intel Xeon).", "levels of the glass in the DFT code, once with HSE06 and twice with dielectric-dependent PBE0, 6 runs (99 atoms): 191 to 621 s each on 16 vCPUs (AMD EPYC, Intel Xeon).", "melt and quench of the insulator on the channel with PET-MAD, 10 runs (287 atoms): 774 to 1,277 s each on 16 vCPUs (Intel Xeon).", "r²SCAN relaxation of the stack in the DFT code, 10 runs (377 atoms): 603 to 2,594 s each on 16 vCPUs (AMD EPYC, Intel Xeon)."]}